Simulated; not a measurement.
{"material": "amorphous SiO₂/largely crystalline HfO₂ with an oxide layer of Ti, at 3.6×10¹⁴ cations/cm²", "family": "thinner and thicker dipole layers between amorphous silica and largely crystalline hafnia", "design": {"dopant": "Ti", "codopant": null, "share": 50, "cations": 4}, "added_cations_1e14_per_cm2": {"Ti": 3.63}, "method": "Learned potentials made this structure. NEP89 quenched the two films, and PET-MAD relaxed them, and then, with every mass set to 25 u, melted the middle of the stack at 5000 K, held it at 3200 K for 4.5 ps, cooled it to 1400 K in 9 ps and then to 100 K, and relaxed it. r²SCAN at 500 eV (PAW, Γ point, dipole correction) then relaxed it for up to 12 steps, towards 0.12 eV/Å. Atoms tagged 0 stayed where the potentials put them, and those tagged 2 moved as one body. The undoped stacks' and crystalline oxides' values were calculated beforehand in the DFT code, with the same PAW files. A threshold shift is the vacuum step of a blank, which is the same stack with a layer of HfO₂, less this stack's. The blank's layer has as many cations as this one. What HSE06 adds to the blank is taken from a blank with eight. No cell was tested for whether bonds still join the silica to the hafnia.", "check_against_measurements": "At this dose the method failed its check. With La, Al and Y, mean shifts from the blank were 0.165 V off, where predicting no shift gives 0.166, though the three came out in the measured order. From the stack with no layer, which wasn't the check's zero, they were 0.05 V off. The measured values were interpolated or scaled from other doses, and the other elements and quantities are unchecked at this one. Measured with Ti alone, in other stacks: about +0.25 V for 1 nm of its oxide (Maeng et al., Applied Physics Letters 96, 082905, 2010).", "limits": "There is no silicon channel, gate metal or fixed charge, and the layer was put at the interface by hand. The potentials have no explicit long-range electrostatics. PET-MAD's energies favour large dipoles more than r²SCAN's do, so it probably exaggerates differences between layers. The slab's free faces can set its gap. The melt's height is fixed by an assumed volume for each oxide, which the added thickness mostly repeats.", "note": "This is one small glass. Its step scatters from glass to glass by 0.6 to 1.2 V, depending on the layer, so only the mean of many is a prediction. A state's shares are as the DFT code divides it among the atoms, and another division would give other shares.", "zero_of_the_shifts": "The blank only adds HfO₂ to HfO₂, which should shift nothing, yet its vacuum step lies 0.21 ± 0.05 V from that of the stack with no layer, for an unknown cause. So the zero of these shifts is unsure by about that much, and those from the blank were mostly more negative than the measured ones. This layer's mean shift is negative from the blank and positive from the stack with no layer, so the calculation doesn't show which way it moves a threshold.", "threshold_shift_of_all_cells_V": {"mean": -0.083, "standard_error": 0.065, "cells": 126, "mean_from_the_stack_with_no_layer": 0.122}, "r2SCAN": {"vacuum_step_hafnia_less_silica_eV": -0.254, "slab_gap_eV": 3.137, "highest_filled_state_shares": {"O": 0.95, "Si": 0.0, "Hf": 0.05, "Ti": 0.0}, "lowest_empty_state_shares": {"O": 0.22, "Si": 0.02, "Hf": 0.01, "Ti": 0.76}, "threshold_shift_V": -1.118, "largest_force_left_eV_per_angstrom": 0.101, "dopants": {"Ti": {"effective_coordination_number": 3.83, "oxygen_bond_angstrom": 1.809, "share_of_its_oxygens_on_Si": 0.64, "share_of_its_oxygens_on_Hf": 0.36}}, "Si_O_Si_bridges": 43, "oxygens_on_one_Si": 10, "O_O_bonds": 0}, "structure_from_the_learned_potentials": {"cell_angstrom": [10.5, 10.5, 28.0], "elements": "O O O O O O O O O Si O O Si Si O Si Si Si O O O O O O O Si O O O O O Si O O O O O O O O O O Si Si Si O Si O O O Si O O O Si Si O O Si Si Si O Si O Si Si O O Si O Si Si O Hf O O O O O O O Hf Hf O O O Hf Hf O Hf O O O Hf Hf O Hf O O O Hf O O O O O O Hf O O O O Hf O O Hf O Hf Hf O O O O Hf O Hf O O O O O Hf O Hf Hf O Hf Hf O Hf O Hf O O O O O O Ti O Ti O Ti Ti O O", "tags": "100100010010101110101101110110001101111000110010000000101110111110110000222121121221112121122211111112121211212221111122122112111222221221222122111111111111", "positions_angstrom": [[2.108, 2.305, 10.558], [7.977, 2.748, 6.996], [0.426, 9.484, 7.578], [2.904, 9.118, 12.499], [2.584, 2.646, 5.868], [4.185, 0.449, 6.33], [9.515, 9.741, 5.392], [1.624, 5.806, 10.009], [2.039, 4.202, 7.895], [7.746, 1.691, 8.191], [9.978, 10.345, 12.378], [6.371, 1.012, 7.735], [2.79, 1.204, 9.578], [0.568, 9.525, 5.952], [1.224, 3.571, 12.697], [5.47, 5.636, 9.633], [1.217, 6.426, 11.423], [9.56, 9.828, 8.366], [5.994, 9.858, 10.553], [1.297, 8.131, 5.454], [8.574, 6.22, 10.174], [4.417, 1.292, 9.822], [8.597, 4.931, 5.754], [8.941, 7.998, 12.03], [7.199, 1.782, 9.801], [2.21, 2.417, 12.198], [0.085, 3.268, 6.366], [7.658, 5.692, 12.551], [5.382, 5.131, 11.149], [8.351, 9.051, 7.61], [9.152, 0.88, 8.196], [5.559, 10.349, 6.988], [5.642, 4.525, 13.615], [1.009, 8.151, 11.121], [2.138, 6.81, 7.63], [4.31, 0.384, 13.955], [9.608, 9.416, 9.899], [5.944, 1.482, 12.127], [3.439, 8.419, 15.002], [9.245, 4.48, 8.338], [2.243, 1.184, 8.021], [7.773, 6.522, 7.706], [8.815, 6.412, 11.743], [2.537, 9.014, 10.977], [9.147, 3.828, 6.83], [1.614, 5.299, 5.572], [4.734, 4.239, 14.975], [8.038, 7.598, 5.369], [1.598, 0.23, 5.619], [6.657, 4.666, 8.965], [1.607, 3.85, 6.376], [4.051, 5.562, 8.888], [10.165, 6.702, 6.734], [6.602, 9.758, 5.848], [5.91, 1.025, 10.55], [1.216, 6.734, 6.295], [0.104, 1.998, 15.05], [10.318, 5.862, 11.999], [5.262, 8.676, 9.684], [2.69, 1.112, 6.451], [6.018, 5.632, 12.549], [2.269, 6.267, 12.591], [9.931, 9.101, 11.424], [2.137, 10.319, 10.166], [4.894, 1.774, 13.373], [8.066, 5.465, 8.886], [5.961, 7.21, 9.667], [5.255, 2.556, 14.797], [8.619, 6.443, 6.333], [5.19, 9.317, 8.219], [2.451, 5.576, 8.643], [8.099, 9.102, 5.999], [5.6, 3.94, 20.814], [4.13, 7.441, 22.201], [2.834, 2.194, 22.576], [7.035, 5.616, 19.048], [5.276, 9.19, 22.627], [9.5, 5.732, 18.662], [1.809, 1.04, 13.02], [8.129, 3.942, 20.624], [7.056, 3.938, 17.027], [6.716, 5.69, 21.105], [1.466, 2.194, 21.101], [1.772, 2.196, 18.93], [9.562, 2.176, 18.728], [6.09, 8.807, 15.206], [1.467, 9.192, 21.099], [0.426, 5.696, 17.105], [0.028, 2.19, 22.628], [3.169, 0.461, 18.433], [9.575, 9.179, 18.785], [2.835, 9.195, 22.574], [2.833, 5.697, 22.575], [4.13, 0.44, 22.204], [8.467, 3.925, 18.512], [3.178, 4.431, 14.581], [3.048, 3.934, 18.445], [5.123, 5.973, 15.481], [1.769, 7.44, 17.002], [4.269, 8.932, 18.264], [5.937, 9.401, 17.145], [2.88, 7.442, 20.617], [1.76, 9.212, 18.948], [5.275, 5.69, 22.627], [4.627, 0.497, 16.951], [8.084, 5.693, 22.58], [6.987, 2.181, 18.945], [5.792, 2.176, 17.235], [0.35, 3.943, 20.815], [7.029, 9.298, 18.924], [0.351, 7.443, 20.814], [0.028, 9.192, 22.627], [9.381, 7.442, 22.207], [1.847, 0.465, 17.001], [9.826, 0.367, 16.964], [5.906, 5.587, 17.385], [9.792, 3.933, 16.962], [0.488, 9.201, 17.245], [4.129, 3.94, 22.205], [8.13, 0.442, 20.622], [9.757, 7.527, 16.893], [8.086, 2.194, 22.582], [8.131, 7.441, 20.622], [0.439, 2.204, 17.148], [1.706, 5.649, 18.938], [6.717, 2.192, 21.107], [4.293, 2.287, 18.628], [7.132, 0.561, 16.945], [4.608, 3.917, 16.672], [2.88, 0.443, 20.618], [5.602, 0.442, 20.815], [9.382, 0.441, 22.205], [0.351, 0.442, 20.811], [1.465, 5.694, 21.101], [2.969, 7.425, 18.547], [5.276, 2.191, 22.631], [6.718, 9.192, 21.104], [8.463, 0.45, 18.507], [5.604, 7.441, 20.813], [9.38, 3.942, 22.208], [8.085, 9.195, 22.579], [8.428, 7.474, 18.494], [2.877, 3.942, 20.62], [0.027, 5.692, 22.629], [0.562, 5.597, 15.05], [1.005, 9.772, 14.841], [6.806, 7.398, 17.224], [1.771, 3.902, 16.972], [2.833, 9.856, 14.141], [4.225, 5.781, 18.45], [1.657, 4.971, 13.853], [3.756, 2.63, 12.586], [0.253, 0.661, 13.962], [5.014, 7.612, 14.569], [5.462, 7.117, 12.873], [3.73, 8.294, 10.183]]}, "structure_after_r2SCAN": {"cell_angstrom": [10.5, 10.5, 28.0], "elements": "O O O O O O O O O Si O O Si Si O Si Si Si O O O O O O O Si O O O O O Si O O O O O O O O O O Si Si Si O Si O O O Si O O O Si Si O O Si Si Si O Si O Si Si O O Si O Si Si O Hf O O O O O O O Hf Hf O O O Hf Hf O Hf O O O Hf Hf O Hf O O O Hf O O O O O O Hf O O O O Hf O O Hf O Hf Hf O O O O Hf O Hf O O O O O Hf O Hf Hf O Hf Hf O Hf O Hf O O O O O O Ti O Ti O Ti Ti O O", "tags": "100100010010101110101101110110001101111000110010000000101110111110110000222121121221112121122211111112121211212221111122122112111222221221222122111111111111", "positions_angstrom": [[2.196, 2.322, 10.581], [7.977, 2.748, 6.996], [0.426, 9.484, 7.578], [3.06, 9.122, 12.477], [2.584, 2.646, 5.868], [4.185, 0.449, 6.33], [9.515, 9.741, 5.392], [1.651, 5.806, 10.012], [2.039, 4.202, 7.895], [7.746, 1.691, 8.191], [10.11, 10.3, 12.452], [6.371, 1.012, 7.735], [2.82, 1.202, 9.584], [0.568, 9.525, 5.952], [1.43, 3.602, 12.769], [5.467, 5.63, 9.64], [1.301, 6.427, 11.442], [9.56, 9.828, 8.366], [6.033, 9.831, 10.536], [1.297, 8.131, 5.454], [8.651, 6.255, 10.118], [4.452, 1.262, 9.814], [8.597, 4.931, 5.754], [9.0, 7.994, 12.0], [7.218, 1.779, 9.79], [2.341, 2.408, 12.224], [0.085, 3.268, 6.366], [7.78, 5.617, 12.442], [5.398, 5.126, 11.158], [8.351, 9.051, 7.61], [9.152, 0.88, 8.196], [5.559, 10.349, 6.988], [5.878, 4.481, 13.59], [1.082, 8.156, 11.148], [2.138, 6.81, 7.63], [4.472, 0.369, 13.989], [9.669, 9.449, 9.913], [6.042, 1.434, 12.107], [3.728, 8.316, 14.952], [9.245, 4.48, 8.338], [2.243, 1.184, 8.021], [7.773, 6.522, 7.706], [8.912, 6.413, 11.687], [2.594, 9.025, 10.987], [9.147, 3.828, 6.83], [1.614, 5.299, 5.572], [5.06, 4.212, 15.001], [8.038, 7.598, 5.369], [1.598, 0.23, 5.619], [6.657, 4.666, 8.965], [1.607, 3.85, 6.376], [4.051, 5.562, 8.888], [10.165, 6.702, 6.734], [6.602, 9.758, 5.848], [5.946, 0.995, 10.537], [1.216, 6.734, 6.295], [0.444, 1.961, 15.085], [10.399, 5.864, 11.978], [5.279, 8.661, 9.677], [2.69, 1.112, 6.451], [6.152, 5.596, 12.511], [2.401, 6.289, 12.562], [10.004, 9.11, 11.438], [2.168, 10.325, 10.178], [5.043, 1.751, 13.379], [8.066, 5.465, 8.886], [5.977, 7.196, 9.658], [5.496, 2.522, 14.763], [8.619, 6.443, 6.333], [5.19, 9.317, 8.219], [2.451, 5.576, 8.643], [8.099, 9.102, 5.999], [6.124, 3.91, 20.833], [4.654, 7.411, 22.22], [3.359, 2.164, 22.595], [7.527, 5.603, 19.042], [5.801, 9.16, 22.646], [9.997, 5.703, 18.695], [1.934, 1.011, 12.991], [8.654, 3.912, 20.643], [7.517, 3.908, 17.042], [7.241, 5.66, 21.123], [1.99, 2.164, 21.12], [2.273, 2.14, 18.925], [10.056, 2.147, 18.749], [6.424, 8.806, 15.202], [1.991, 9.162, 21.118], [0.896, 5.669, 17.154], [0.552, 2.16, 22.647], [3.63, 0.437, 18.434], [10.07, 9.14, 18.816], [3.36, 9.165, 22.592], [3.358, 5.666, 22.594], [4.654, 0.41, 22.223], [8.944, 3.897, 18.528], [3.509, 4.501, 14.637], [3.535, 3.912, 18.46], [5.544, 5.953, 15.489], [2.234, 7.397, 17.032], [4.77, 8.846, 18.217], [6.424, 9.368, 17.152], [3.404, 7.412, 20.635], [2.273, 9.196, 18.954], [5.799, 5.66, 22.645], [5.117, 0.47, 17.005], [8.609, 5.663, 22.599], [7.491, 2.15, 18.96], [6.27, 2.146, 17.284], [0.874, 3.913, 20.833], [7.524, 9.255, 18.929], [0.875, 7.413, 20.832], [0.553, 9.162, 22.646], [9.905, 7.412, 22.225], [2.339, 0.429, 16.966], [10.303, 0.329, 17.0], [6.387, 5.572, 17.376], [10.262, 3.901, 16.99], [0.952, 9.154, 17.277], [4.653, 3.91, 22.223], [8.654, 0.412, 20.641], [10.218, 7.498, 16.918], [8.61, 2.164, 22.6], [8.656, 7.411, 20.641], [0.91, 2.171, 17.177], [2.209, 5.612, 18.957], [7.242, 2.162, 21.125], [4.789, 2.276, 18.662], [7.616, 0.536, 16.953], [5.055, 3.89, 16.682], [3.404, 0.412, 20.637], [6.126, 0.412, 20.833], [9.907, 0.411, 22.224], [0.876, 0.412, 20.829], [1.989, 5.664, 21.119], [3.455, 7.389, 18.57], [5.801, 2.161, 22.65], [7.242, 9.162, 21.123], [8.949, 0.417, 18.531], [6.128, 7.411, 20.832], [9.904, 3.911, 22.227], [8.61, 9.164, 22.598], [8.901, 7.44, 18.509], [3.402, 3.912, 20.639], [0.551, 5.662, 22.648], [0.898, 5.603, 15.086], [1.28, 9.705, 14.88], [7.306, 7.369, 17.188], [2.241, 3.869, 16.996], [3.065, 9.758, 14.168], [4.72, 5.751, 18.452], [1.976, 4.99, 13.886], [3.89, 2.604, 12.612], [0.468, 0.6, 14.032], [5.355, 7.584, 14.59], [5.674, 7.1, 12.863], [3.744, 8.284, 10.147]]}, "run_times": ["melt and quench of 2 cells with the learned potential PET-MAD, 64 runs (156 atoms): 2,020 to 5,730 s each on 4 vCPUs (AMD EPYC, Intel Xeon).", "r²SCAN relaxation, 128 runs (156 atoms): 102 to 724 s each on 16 vCPUs (AMD EPYC, Intel Xeon).", "HSE06 single point, 4 runs (156 atoms): 364 to 575 s each on 16 vCPUs (AMD EPYC)."]}